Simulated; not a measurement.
{"formula": "Hf3Mn2Cu", "space_group": "P4/mmm", "property": "relaxed structure and formation energy", "method": {"name": "r²SCAN", "program": "our DFT code", "known_error": "On magnetic metals in our tests, it missed measured formation enthalpies by 0.08 eV per atom and volumes by 2% on average. Its competing phases and elements may have used any of our builds. Put on one zero, their energies agreed within 0.13 meV per atom in nine of ten, but about one magnetic run in fifty ended in another state."}, "notes": ["A learned potential took the relaxation's first steps, and DFT finished it. No distortion of lower symmetry was looked for, except any that an order of spins or orbitals brings, so the crystal may be unstable against one.", "The values with spin–orbit coupling rest on a further run, with no atom moved and the spins started along c. All the others leave it out. In our tests on six compounds, our DFT code and VASP differed by 0.01 eV per atom on average in the coupling's effect on the formation energy.", "The hull is built from a list of measured and predicted phases of these elements, in the same method. Most of those were relaxed by a learned potential and then loosely by DFT, which in a few left the potential's cell as it was.", "In our tests the cohesive energies of 22 transition metals missed by 0.4 eV per atom on average, and a compound carries its elements' errors in proportion.", "The states at the Fermi level are averaged over about 0.1 eV.", "A label such as Hf1 counts that element's sites, in the structure's order.", "The formation energy is relative to hcp Hf, antiferromagnetic δ-Mn (lower in r²SCAN than its usual form) and fcc Cu.", "Our list of phases has no other structure of this formula, so none was compared.", "r²SCAN can give a metal moments that are too large, or that the real one lacks, and can choose the wrong order.", "r²SCAN's large moments on Mn made several metals' volumes over 5% too large in our tests."], "structure": {"cell": {"a": 3.193, "c": 10.336}, "sites": [["Hf", "1a", 0, 0, 0], ["Hf", "2g", 0, 0, 0.3395], ["Mn", "2h", 0.5, 0.5, 0.1729], ["Cu", "1d", 0.5, 0.5, 0.5]], "relaxed_in": "r²SCAN", "before_relaxation": {"source": "a calculated one from the Alexandria database", "space_group": "P4/mmm", "cell": {"a": 3.172, "c": 9.687}, "sites": [["Hf", "1a", 0, 0, 0], ["Hf", "2g", 0, 0, 0.3208], ["Mn", "2h", 0.5, 0.5, 0.1682], ["Cu", "1d", 0.5, 0.5, 0.5]]}}, "values": {"formation_energy_eV_per_atom": -0.062, "energy_above_hull_meV_per_atom": 111, "cohesive_energy_eV_per_atom": 4.97, "band_gap_eV": 0.0, "states_at_fermi_level_per_eV_per_atom": 0.9, "unenhanced_sommerfeld_coefficient_mJ_per_K2_per_mol_of_atoms": 2.13, "density_g_per_cm3": 11.17, "volume_Å3_per_atom": 17.57, "magnetic_order": "ferromagnetic", "kind_of_order_is_decided_in_this_method": true, "net_moment_μB_per_formula_unit": 4.51, "formation_energy_with_spin_orbit_eV_per_atom": -0.072, "band_gap_with_spin_orbit_eV": 0.0, "states_at_fermi_level_with_spin_orbit_per_eV_per_atom": 0.87, "dimensions_of_bonding": 3, "is_polar": false, "nearest_neighbours_Å": {"Hf–Cu": 2.8, "Hf–Mn": 2.84}, "neighbours": {"Hf1": "8 Mn at 2.88 Å and 6 Hf (4 at 3.19 and 2 at 3.51 Å)", "Hf2": "4 Cu at 2.80 Å, 4 Mn at 2.84 Å and 6 Hf (4 at 3.19, 1 at 3.32 and 1 at 3.51 Å)", "Mn": "8 Hf (4 at 2.84 and 4 at 2.88 Å) and 4 Mn at 3.19 Å", "Cu": "8 Hf at 2.80 Å and 4 Cu at 3.19 Å"}, "shortest_distances_of_other_pairs_Å": {"Mn–Cu": 3.38}, "lowest_mixture_of_other_formulas": [{"formula": "Hf2Cu", "space_group": "I4/mmm", "share_of_atoms": 0.5, "formation_energy_eV_per_atom": -0.153, "structure_is_from": "the Materials Project"}, {"formula": "HfMn2", "space_group": "P6_3/mmc", "share_of_atoms": 0.5, "formation_energy_eV_per_atom": -0.192, "structure_is_from": "the Materials Project"}], "energy_above_that_mixture_meV_per_atom": 111}, "run_times": {"relaxation_and_ground_state": ["The learned potential PET-OMat, first guess at the structure, which DFT may not use (6 atoms): 9 s on 4 vCPUs (AMD EPYC).", "Our DFT code, r²SCAN single point, 23 runs: from 9 s (6 atoms, 432 k-points, light settings) to 71 s (12 atoms, 216 k-points, spin-polarised, light settings) on 4 vCPUs (AMD EPYC), summing to 11 min.", "Our DFT code, r²SCAN single point, 3 runs (12 atoms, spin-polarised): from 20 s (484 k-points) to 34 s (216 k-points, light settings) on 16 vCPUs, summing to 86 s.", "Our DFT code, r²SCAN relaxation, 6 runs (spin-polarised): from 14 s (6 atoms, 392 k-points, 6 steps) to 29 s (12 atoms, 196 k-points, 6 steps) on 16 vCPUs (AMD EPYC), summing to 2.0 min.", "Our DFT code, r²SCAN single point, 6 runs (spin-polarised, light settings): from 37 s (6 atoms, 432 k-points) to 6.2 min (12 atoms, 200 k-points) on 4 vCPUs (AMD EPYC), summing to 15 min.", "Our DFT code, r²SCAN single point with band energies (6 atoms, 864 k-points, bands at 207 k-points, spin-polarised): 15 s on 16 vCPUs (AMD EPYC).", "Our DFT code, r²SCAN single point with density of states (6 atoms, 243 k-points, 1,944-point k-mesh for the density of states, spin-polarised): 14 s on 16 vCPUs (AMD EPYC).", "Our DFT code, r²SCAN+SOC single point with density of states (6 atoms, 243 k-points, 1,944-point k-mesh for the density of states): 30 s on 16 vCPUs (AMD EPYC).", "Together these used 2.9 vCPU-hours."]}}